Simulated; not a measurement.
{"formula": "SrNpIrO6", "space_group": "P-31c", "property": "magnetic ground state among collinear orders", "method": {"name": "r²SCAN", "program": "dft", "known_error": "On compounds of Ce, Yb and the actinides in our tests, it told rightly whether a magnet has a net moment or is an antiferromagnet in 29 of 41, and gave moments to 30 of 43 that have no magnetic order."}, "notes": ["The moments are spins alone, and a site's is that within a sphere whose radius is about 0.4 of its atom's shortest bond. That holds only a third to three quarters of a 4d or 5d ion's spin.", "The values with spin–orbit coupling rest on a further run, with no atom moved and the spins started along c. All the others leave it out. A small change in an actinide's spin doesn't show that the coupling matters little.", "A partly filled 5f shell has several states in r²SCAN, and a calculation can end in one that is up to 0.1 eV per atom above the lowest, with another gap and another ranking of the magnetic orders.", "The moments on neptunium are the spins alone, without the orbital moment, which opposes the spin and is usually as large or larger. The real moments on neptunium, and their order, may be quite different, or they may vanish.", "r²SCAN puts the filled 5f levels of neptunium too high and the empty ones too low, so the real gap may be much wider than r²SCAN's, as it was by 1.5 to 2 eV in our tests of three dioxides.", "The magnetic orders were compared without spin–orbit coupling, which is strong on Ir, and can change which is lowest."], "caution": "Some of these results are doubtful; see the notes after them.", "values": {"magnetic_order": "antiferromagnetic", "kind_of_order_is_decided_in_this_method": true, "net_moment_μB_per_formula_unit": 0.0, "site_moments_μB": {"Np": [1.11, -1.11], "Ir": [0.44, -0.44], "O": [0.15, -0.15, 0.06, -0.06, 0.0]}, "with_spin_orbit": {"sizes_of_spin_moments_μB": {"Np": 1.0, "Ir": 0.4}}, "without_it_on_the_same_k_points": {"sizes_of_spin_moments_μB": {"Np": 1.11, "Ir": 0.44}}, "list_of_orders": [{"order": "spins opposed in all of the Ir–Np pairs at 3.07 Å and half at 5.52 Å", "energy_meV_per_magnetic_atom": -0.2}, {"order": "spins opposed in all of the Ir–Np pairs at 3.07 Å and none at 5.52 Å", "energy_meV_per_magnetic_atom": -0.1}, {"order": "Ir opposed to Np (spins opposed in all of the Ir–Np pairs at 3.07 Å and all at 5.52 Å)", "energy_meV_per_magnetic_atom": 0}, {"order": "spins opposed in half of the Ir–Np pairs at 3.07 Å and half at 5.52 Å", "energy_meV_per_magnetic_atom": 17.5}, {"order": "the ground state's order (spins opposed in 2/3 of the Ir–Np pairs at 3.07 Å and all at 5.52 Å)", "energy_meV_per_magnetic_atom": 19.5}]}, "structure": {"cell": {"a": 5.301, "c": 11.087}, "sites": [["Sr", "2b", 0, 0, 0], ["Np", "2c", "1/3", "2/3", 0.25], ["Ir", "2d", "2/3", "1/3", 0.25], ["O", "12i", 0.0124, 0.3654, 0.648]], "relaxed_in": "r²SCAN", "starting_structure": "a calculated one from the Alexandria database"}, "ground_state": {"method": "r²SCAN", "program": "dft", "energy_above_hull_meV_per_atom": 106}, "notes_on_the_results": {"notes": ["By their coarse meshes of k-points, the list's energies can be several meV off.", "Spins are opposed in 2/3 of the Np–Np pairs at 5.30 Å and in 1/3 at 6.33 Å. The spins form (100) layers 1.5 to 3.1 Å apart, two up and two down.", "This is the lowest state found from 19 collinear starts. The list's distances and energies, per Np, are from rougher runs with fewer k-points, on the structure to which parallel spins first relaxed. With the two compared states relaxed and with the full k-points, this state lies 18.0 meV per Np below the state that parallel spins led to. The order that is lowest in the list has no final run to set against this one, so the pattern of the opposed spins is in doubt. Some spins of a parallel start turned over by themselves, so there is no relaxed parallel state to compare with. The list leaves out further states, from +19.7 up.", "The state that parallel spins led to gains 58 meV per Np on leaving the crystal's symmetry, under which the electrons share a degenerate level's orbitals equally. That comes from filling some of those orbitals rather than others, together with the distortion, and mostly from the filling if the atoms hardly move. The comparison of the orders allows for it.", "In its magnetic order, a distortion strains the crystal by up to 0.9% and shifts atoms by up to 0.05 Å, which is averaged out in the structure that is given. Before that averaging, Np has 6 O (2 at 2.05, 2 at 2.07 and 2 at 2.14 Å).", "The ground state's band edges weren't searched for again with spin–orbit coupling, so its gap with that may be too wide."]}}